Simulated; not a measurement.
{"formula": "La4MgIn3", "space_group": "I4/mmm", "property": "Bader charges", "method": {"name": "r²SCAN, with Bader's analysis of the density", "program": "our DFT code", "known_error": "In our tests on over 100 crystals, our DFT code's and VASP's mean charges of an element differed by 0.01 e in the median, and by about 0.3 e at most, in perchlorates, where our DFT code's match a calculation with all the electrons."}, "notes": ["Sites are numbered by element in the order of the structure's list, and are given only where an element's atoms differ by 0.05 e or more.", "A Bader charge is not an oxidation state: in a salt it's usually smaller, and in an alloy it also counts how the atoms share the space.", "Our own script averages the atoms' charges, and gives any maximum of the density on a bond between two like atoms of a non-metal or metalloid to those atoms.", "Electrons between the atoms, as in an electride, count as an atom's unless the density has a maximum there."], "values": {"mean_charges_e": {"La": 1.11, "Mg": -0.19, "In": -1.41}, "charges_of_unlike_sites_e": {"In1": -1.62, "In2": -1.31}, "mean_basin_volumes_Å3": {"La": 27.6, "Mg": 25.2, "In": 37.9}}, "structure": {"cell": {"a": 5.575, "c": 16.029}, "sites": [["La", "8g", 0, 0.5, 0.1256], ["Mg", "2a", 0, 0, 0], ["In", "2b", 0, 0, 0.5], ["In", "4e", 0, 0, 0.247]], "relaxed_in": "r²SCAN", "starting_structure": "a calculated one from the Alexandria database"}, "ground_state": {"method": "r²SCAN", "program": "our DFT code", "energy_above_hull_meV_per_atom": 36, "magnetic_order": "none"}, "run_times": {"this_property": ["Our DFT code, r²SCAN single point with Bader charges (8 atoms, 392 k-points): 20 s on 4 vCPUs (AMD EPYC)."]}}